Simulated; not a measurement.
{"formula": "Sr2CdWO6", "space_group": "I4/m", "property": "effective masses", "method": {"name": "r²SCAN without spin–orbit coupling or phonons, as the bare bands' conductivity masses, averaged over each edge's carriers at 300 K", "program": "The DFT code and BoltzTraP2 26.3.1"}, "notes": ["A carrier's mass is the harmonic mean over directions.", "The distance to the next band is the least at one k-point, among the states within 0.1 eV of the edge.", "Spin–orbit coupling on its heavy atoms can change the masses markedly.", "Coordinates of k are in the reciprocal axes of the conventional cell.", "The remaining notes are on the crystal's structure and ground state.", "A real form can lie above another if it is made at high pressure or temperature. DFT can also misrank two forms, as r²SCAN puts rutile above anatase, and hcp Co above bcc.", "In a wide-gap oxide of Ti, V, Nb, Ta, Mo or W, the gap in r²SCAN is typically 0 to 15% below the measured edge of absorption, by our tests."], "caution": "Some of these results are doubtful; see the notes after them.", "values": {"electron_mass_mₑ": 3.3, "electron_masses_by_direction_mₑ": {"in the ab plane": 3.9, "along c": 2.5}, "electron_density_of_states_mass_mₑ": 5.3, "effective_density_of_conduction_states_at_300_K_per_cm3": 3.1e+20, "conduction_bottom_at": "zone-boundary point k = (0.5, 0.5, 0)", "distance_to_the_next_conduction_band_eV": 0.19, "hole_mass_mₑ": 3.8, "hole_masses_by_direction_mₑ": {"in the ab plane": 2.6, "along c": 45}, "hole_density_of_states_mass_mₑ": 9.2, "effective_density_of_valence_states_at_300_K_per_cm3": 7e+20, "valence_top_at": "zone-boundary point k = (0.5, 0.5, 0)", "distance_to_the_next_valence_band_eV": 0.09}, "structure": {"cell": {"a": 5.724, "c": 8.325}, "sites": [["Sr", "4d", 0, 0.5, 0.25], ["Cd", "2a", 0, 0, 0], ["W", "2b", 0, 0, 0.5], ["O", "4e", 0, 0, 0.2691], ["O", "8h", 0.2082, 0.3356, 0]], "relaxed_in": "r²SCAN", "starting_structure": "a calculated one from the Materials Project"}, "ground_state": {"method": "r²SCAN", "program": "dft", "energy_above_hull_meV_per_atom": 17, "magnetic_order": "none"}, "notes_on_the_results": {"notes": ["The remaining notes are on the crystal's structure and ground state.", "The crystal lies 17 meV per atom above another structure of this formula, one from the Materials Project in space group P2_1/c."], "on_the_method": {"known_error": "We have no test on bands as narrow as its electrons' and holes', whose masses depend strongly on the functional, and whose real carriers often hop as small polarons."}}, "run_times": {"this_property": ["r²SCAN single point with band energies, 2 runs (10 atoms, 4×4×4 k-mesh): 8 s (bands at 52 k-points) and 8 s (bands at 28 k-points) on 4 vCPUs (AMD EPYC).", "r²SCAN single point with band energies, 4 runs (10 atoms, 4×4×4 k-mesh): from 8 s (bands at 320 k-points) to 12 s (bands at 279 k-points) on 16 vCPUs (AMD EPYC), summing to 39 s.", "BoltzTraP2, band interpolation and Boltzmann transport (10 atoms, 6 bands, 595 irreducible k-points): 28 s on 4 vCPUs (AMD EPYC).", "Together these used 13 vCPU-minutes."]}}